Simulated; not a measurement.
{"reaction": "Sn(EtCp)2 → Sn(EtCp) + EtCp", "what": "Loss of EtCp from bis(ethylcyclopentadienyl)tin as a radical, in the gas", "ligands": {"EtCp": "ethylcyclopentadienyl"}, "about": "Each species is calculated as one uncharged molecule in vacuum, in its lowest form found, whatever its form in a real solid, liquid or vapour. Molecules are chosen to fill series, and some have never been made.", "series": ["Loss of EtCp from M(EtCp)2 as a radical, in the gas", "Loss of X from SnX2 as a radical, in the gas"], "method": {"program": "The DFT code, in Gaussian basis sets, with all electrons and scalar relativity (X2C).", "structures": "Shapes, conformers and spins were searched with the learned potential OrbMol-v2. The lowest few of each spin were then relaxed in PBE0-D3(BJ), which also gave the harmonic vibrations. That used x2c-TZVPPall on C and H, and the energies' basis on other atoms.", "energies": "Single points on those structures, each with a search for lower electronic states, in x2c-TZVPPall (quadruple zeta from K on) with added diffuse functions, and with no counterpoise correction. Open shells are unrestricted, and so is a singlet where that lowers it. Each species has the spin that is lowest in ωB97M-V, which is the main method. ωB97M(2) is a double hybrid.", "CCSD(T)": "On restricted Hartree–Fock orbitals, in x2c-TZVPPall, plus MP2's change on going to x2c-QZVPPall with added diffuse functions. Hf to Hg instead have cc-pwCVTZ-PP and cc-pwCVQZ-PP, with core potentials. The valence is correlated, with any shells just under it, and the rest is frozen. It isn't extrapolated to a complete basis.", "thermal_terms": "An ideal gas at 1 bar, of rigid rotors with PBE0-D3(BJ)'s unscaled harmonic vibrations. The entropy of modes under about 100 cm⁻¹ is damped by Grimme's formula. Only one conformer counts, so entropies and free energies of floppy molecules are rough. All the methods share these terms, and the spin–orbit shift.", "charges_and_bond_orders": "Intrinsic charges and spin populations come from the DFT code's own form of intrinsic atomic orbitals, and bond orders are Wiberg–Mayer indices in similar orbitals.", "spin_orbit_coupling": "Its shift is that of self-consistent two-component PBE0, in a triple-zeta basis with spin–orbit core potentials on heavy atoms. A light degenerate radical has its first-order lowering instead, and a free F, Cl or Br atom has its hydride's shift plus that lowering (an atom's from the DFT code's built-in PBE atom)."}, "check_against_measurements": "This reaction counts as unchecked, as the check had too few cases like it. On 36 measured main-group bond enthalpies (nearly all to H, halogens or alkyls, and none of them to Ga or In), ωB97M-V is off by a mean of 10 kJ/mol (3.1%), and passes the marks that were set beforehand.", "check_of_the_search": "Of 139 random reactions that were searched again, with 2.5 times the effort and other random starts, 0 of 263 species and 2 of 32 saddles came out over 4 kJ/mol lower. The largest fall in a barrier was 41 kJ/mol (13%). The reaction enthalpies moved by a mean of 0.1 kJ/mol (0.04%). That leaves out 1 whose repeat hadn't ended.", "products_less_reactants": {"enthalpy_at_298_K_kJ_per_mol": {"ωB97M-V": 261.1, "PBE0-D3(BJ)": 257.7, "r²SCAN-D4": 245.4, "ωB97M(2)": 277.7, "CCSD(T)": 273.4}, "agreement": "The 5 values agree on its sign. They span 32 kJ/mol, or 12% of ωB97M-V's.", "its_parts_kJ_per_mol": {"ωB97M-V electronic energy": 275.1, "spin–orbit shift": -3.6, "PBE0-D3(BJ) zero-point energy": -10.2, "heating to 298 K": -0.1}, "PBE0-D3(BJ)_entropy_at_298_K_J_per_mol_K": 205, "ωB97M-V_Gibbs_energy_at_1_bar_kJ_per_mol": {"298 K": 200, "500 K": 156, "700 K": 113}, "D3(BJ)_dispersion's_part_of_PBE0's_value_kJ_per_mol": 22.1}, "the_broken_bond_in_PBE0-D3(BJ)": {"ligand": "EtCp", "binds": "by 4 of its 5 possible donor atoms", "distances_Å": {"Sn–C": [2.551, 2.561, 2.754, 2.778, 2.878]}, "sum_of_those_bonds'_orders": 0.96, "ligand's_intrinsic_charge_e": -0.37, "ligand's_Bader_charge_e": -0.51, "electronic_energy_to_part_the_unrelaxed_fragments_kJ_per_mol": 304, "their_relaxation_afterwards_kJ_per_mol": {"the rest": -13, "the ligand": -19}}, "ceilings_on_the_rate": {"method": "A rough ceiling, as no path was searched: the equilibrium constant, times the rate at which the two products would rejoin if every collision of hard spheres 5 Å across did so, and at most kT/h. A barrier to rejoining, a change of spin or the need to line up makes the real rate lower, perhaps by powers of ten. It's the forward rate alone, in the high-pressure limit, so a small molecule at a reactor's pressure can be far slower, and a surface far faster. The rates aren't checked against measurements, and an error of 10 kJ/mol changes one 8-fold at 300 °C. The methods share their entropies, whose error can be tenfold too, and isn't in the spread.", "200 °C": {"log10_of_the_rate_per_s": {"ωB97M-V": -8.2, "PBE0-D3(BJ)": -7.8, "r²SCAN-D4": -6.5, "ωB97M(2)": -10.1, "CCSD(T)": -9.6}, "spread_across_methods_in_powers_of_ten": 3.6, "in_ωB97M-V": {"set_by": "the products' parting", "ΔH_kJ_per_mol": 259, "log10_of_the_prefactor_of_exp(−ΔH/RT)_per_s": 20.4}}, "300 °C": {"log10_of_the_rate_per_s": {"ωB97M-V": -3.2, "PBE0-D3(BJ)": -2.9, "r²SCAN-D4": -1.7, "ωB97M(2)": -4.7, "CCSD(T)": -4.3}, "spread_across_methods_in_powers_of_ten": 2.9, "in_ωB97M-V": {"set_by": "the products' parting", "ΔH_kJ_per_mol": 258, "log10_of_the_prefactor_of_exp(−ΔH/RT)_per_s": 20.4}}, "400 °C": {"log10_of_the_rate_per_s": {"ωB97M-V": 0.4, "PBE0-D3(BJ)": 0.7, "r²SCAN-D4": 1.6, "ωB97M(2)": -0.9, "CCSD(T)": -0.6}, "spread_across_methods_in_powers_of_ten": 2.5, "in_ωB97M-V": {"set_by": "the products' parting", "ΔH_kJ_per_mol": 257, "log10_of_the_prefactor_of_exp(−ΔH/RT)_per_s": 20.3}}}, "species": [{"species": "Sn(EtCp)2", "name": "bis(ethylcyclopentadienyl)tin", "formula": "C14H18Sn", "spin": "singlet", "spins_tried": ["singlet", "triplet"], "starts_relaxed": {"by the learned potential": 46, "by DFT, until clearly higher": 7}, "in_PBE0-D3(BJ)": {"bonds_to_the_centre": [{"ligand": "EtCp", "count": 1, "binds": "by 4 of its 5 possible donor atoms", "distances_Å": {"Sn–C": [2.551, 2.561, 2.754, 2.778, 2.878]}, "sum_of_those_bonds'_orders": 0.96, "ligand's_intrinsic_charge_e": -0.37}, {"ligand": "EtCp", "count": 1, "binds": "by 4 of its 5 possible donor atoms", "distances_Å": {"Sn–C": [2.531, 2.601, 2.699, 2.785, 2.851]}, "sum_of_those_bonds'_orders": 0.97, "ligand's_intrinsic_charge_e": -0.36}], "angles_degrees": {"EtCp–Sn–EtCp": [131]}, "centre's_charge_e": {"intrinsic": 0.73, "Bader": 1.01}, "dipole_moment_D": 0.56, "highest_filled_level_eV": -5.99, "orbital_gap_eV": 5.2, "zero_point_energy_kJ_per_mol": 731.5, "entropy_at_298_K_J_per_mol_K": 541, "strongest_harmonic_infrared_bands_[cm⁻¹,km/mol]": [[774, 62], [786, 198], [3031, 53], [3119, 88], [3127, 48]], "atoms_Å": "Sn 0.000 0.000 0.000; C 2.285 -1.744 -0.149; C 1.692 -1.677 -1.427; C 1.158 -2.821 -2.229; C 0.091 -3.642 -1.517; C 1.747 -0.324 -1.845; C 2.376 0.436 -0.822; C 2.707 -0.457 0.223; H 2.384 -2.635 0.453; H 0.760 -2.438 -3.172; H 1.989 -3.480 -2.503; H 0.465 -4.039 -0.572; H -0.234 -4.484 -2.130; H -0.786 -3.030 -1.291; H 1.427 0.047 -2.808; H 2.613 1.489 -0.865; H 3.197 -0.190 1.148; C -0.897 2.241 -0.761; C -1.673 1.308 -1.501; C -1.590 1.085 -2.978; C -1.914 -0.333 -3.421; C -2.614 0.751 -0.599; C -2.430 1.334 0.665; C -1.370 2.252 0.576; H -0.127 2.878 -1.172; H -2.276 1.780 -3.477; H -0.590 1.362 -3.324; H -2.926 -0.618 -3.130; H -1.226 -1.052 -2.970; H -1.842 -0.431 -4.505; H -3.352 0.002 -0.846; H -2.983 1.092 1.560; H -0.985 2.866 1.377"}}, {"species": "Sn(EtCp)", "name": "(ethylcyclopentadienyl)tin", "formula": "C7H9Sn", "spin": "doublet", "⟨S²⟩_in_ωB97M-V": 0.754, "spins_tried": ["doublet", "quartet"], "starts_relaxed": {"by the learned potential": 66, "by DFT, until clearly higher": 8}, "in_PBE0-D3(BJ)": {"bonds_to_the_centre": [{"ligand": "EtCp", "count": 1, "binds": "by 3 of its 5 possible donor atoms", "distances_Å": {"Sn–C": [2.375, 2.548, 2.589, 2.978, 2.988]}, "sum_of_those_bonds'_orders": 1.33, "ligand's_intrinsic_charge_e": -0.26}], "centre's_charge_e": {"intrinsic": 0.26, "Bader": 0.43}, "centre's_intrinsic_spin_population": 0.93, "dipole_moment_D": 0.43, "highest_filled_level_eV": -3.91, "orbital_gap_eV": 2.16, "zero_point_energy_kJ_per_mol": 364.5, "entropy_at_298_K_J_per_mol_K": 401, "strongest_harmonic_infrared_bands_[cm⁻¹,km/mol]": [[792, 74], [838, 47], [3029, 27], [3051, 30], [3126, 54]], "atoms_Å": "Sn 0.000 0.000 0.000; C 2.266 -0.897 0.744; C 2.025 -2.178 0.154; C 2.802 -2.750 -0.986; C 2.242 -4.051 -1.534; C 0.924 -2.729 0.790; C 0.456 -1.822 1.783; C 1.348 -0.719 1.818; H 3.107 -0.253 0.529; H 3.838 -2.905 -0.667; H 2.851 -2.007 -1.789; H 1.224 -3.914 -1.905; H 2.216 -4.825 -0.764; H 2.854 -4.421 -2.358; H 0.441 -3.659 0.529; H -0.345 -2.001 2.485; H 1.367 0.071 2.553"}}, {"species": "EtCp", "name": "ethylcyclopentadienyl radical", "formula": "C7H9", "smiles": "CCC1=CC=C[CH]1", "spin": "doublet", "⟨S²⟩_in_ωB97M-V": 0.765}], "run_times": ["search over shapes, conformers and spins, with the learned potential OrbMol-v2, 3 runs (16 to 33 atoms): 31 to 324 s each on 4 vCPUs (AMD EPYC).", "PBE0-D3(BJ) relaxations and vibrations, in the DFT code (33 atoms): 1,386 s on 16 vCPUs (AMD EPYC).", "single points in four functionals, with PBE0's charges and bond orders, in the DFT code (33 atoms): 241 s on 16 vCPUs (AMD EPYC).", "PBE0-D3(BJ) relaxations and vibrations, in the DFT code, 2 runs (16 to 17 atoms): 40 to 1,257 s each on 8 vCPUs (AMD EPYC).", "single points in four functionals, with PBE0's charges and bond orders, in the DFT code, 2 runs (16 to 17 atoms): 56 to 189 s each on 8 vCPUs (AMD EPYC).", "PBE0 single points without and with spin–orbit coupling, in the DFT code (33 atoms): 28 s on 16 vCPUs (AMD EPYC).", "CCSD(T) in a triple-zeta basis, and MP2 in a quadruple-zeta one, in the DFT code (33 atoms): 105 s on one H200.", "PBE0 single points without and with spin–orbit coupling, in the DFT code (17 atoms): 93 s on 8 vCPUs (AMD EPYC).", "CCSD(T) in a triple-zeta basis, and MP2 in a quadruple-zeta one, in the DFT code, in which at least one calculation stopped for want of memory (17 atoms): 385 s on 16 vCPUs (AMD EPYC).", "CCSD(T) in a triple-zeta basis, and MP2 in a quadruple-zeta one, in the DFT code (17 atoms): 1,274 s on 32 vCPUs (AMD EPYC).", "PBE0 single points without and with spin–orbit coupling, in the DFT code (16 atoms): 65 s on 4 vCPUs (AMD EPYC).", "CCSD(T) in a triple-zeta basis, and MP2 in a quadruple-zeta one, in the DFT code (16 atoms): 399 s on 16 vCPUs (AMD EPYC).", "PBE0-D3(BJ) single points of the two unrelaxed fragments, in the DFT code (17 atoms): 34 s on 8 vCPUs (AMD EPYC)."]}